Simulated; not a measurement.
{"formula": "NaRhP2O7", "space_group": "P2_1", "property": "relaxed structure and formation energy", "method": {"name": "r²SCAN", "program": "dft", "known_error": "On oxides and halides in our tests, it missed measured formation enthalpies by 0.07 eV per atom and volumes by 1% on average. Its competing phases and elements may have used any of our builds. Put on one zero, their energies agreed within 0.13 meV per atom in nine of ten, but about one magnetic run in fifty ended in another state."}, "notes": ["A learned potential took the relaxation's first steps, and DFT finished it. No distortion of lower symmetry was looked for, except any that an order of spins or orbitals brings, so the crystal may be unstable against one.", "The hull is built from a list of measured and predicted phases of these elements, in the same method. Most of those were relaxed by a learned potential and then loosely by DFT, which in a few left the potential's cell as it was.", "In our tests the cohesive energies of 22 transition metals missed by 0.4 eV per atom on average, and a compound carries its elements' errors in proportion.", "A label such as P1 counts that element's sites, in the structure's order.", "The formation energy is relative to bcc Na, fcc Rh, black P (measured enthalpies usually start from red P or else from white P, which lies higher) and O₂ molecules.", "Our list of phases has no other structure of this formula, so none was compared.", "In our tests on compounds of Rh, Ir, Pd, Pt or Au with oxygen or a halogen, the gap in r²SCAN was typically 30 to 50% narrower than HSE06's, which may itself be too wide."], "values": {"formation_energy_eV_per_atom": -2.052, "energy_above_hull_meV_per_atom": 0, "cohesive_energy_eV_per_atom": 5.07, "band_gap_eV": 1.88, "gap_is_direct": false, "least_direct_gap_eV": 2.02, "density_g_per_cm3": 3.81, "volume_Å3_per_atom": 11.86, "magnetic_order": "none", "dimensions_of_bonding": 3, "is_polar": true, "nearest_neighbours_Å": {"P–O": 1.51, "Rh–O": 2.02, "Na–O": 2.29}, "neighbours": {"Na": "7 O (6 at 2.29 to 2.62 and 1 at 3.02 Å) [2 more O at 3.46 to 3.53 Å]", "Rh": "6 O at 2.02 to 2.05 Å [RhO₆ octahedron, angles 83 to 96°]", "P1 and P2": "4 O at 1.51 to 1.62 Å", "O1": "1 P at 1.52 Å, 1 Rh at 2.03 Å (P–O–Rh 132°) and 1 Na at 3.02 Å", "O2, O4 and O5": "1 P at 1.51 to 1.53 Å, 1 Rh at 2.03 to 2.05 Å (P–O–Rh 126 to 155°) and 1 Na at 2.36 to 2.62 Å", "O3 and O6": "1 P at 1.51 to 1.52 Å, 1 Rh at 2.02 to 2.04 Å (P–O–Rh 126 to 139°) and 1 Na at 2.29 to 2.34 Å", "O7": "2 P at 1.61 and 1.62 Å (130° apart) and 1 Na at 2.50 Å"}, "shortest_distances_of_other_pairs_Å": {"Na–P": 2.94, "Na–Rh": 3.47}, "lowest_mixture_of_other_formulas": [{"formula": "Na3Rh3(PO4)4", "space_group": "C2/c", "share_of_atoms": 0.591, "formation_energy_eV_per_atom": -1.979, "structure_is_by_analogy": true}, {"formula": "RhP3O9", "space_group": "P-1", "share_of_atoms": 0.295, "formation_energy_eV_per_atom": -2.007, "structure_is_by_analogy": true}, {"formula": "NaPO3", "space_group": "P-1", "share_of_atoms": 0.114, "formation_energy_eV_per_atom": -2.407, "structure_is_from": "the Materials Project"}], "energy_above_that_mixture_meV_per_atom": -16}, "structure": {"cell": {"a": 4.811, "b": 7.967, "c": 7.121, "beta": 106.97}, "sites": [["Na", "2a", 0.206, 0, 0.2481], ["Rh", "2a", 0.2242, 0.5639, 0.2298], ["P", "2a", 0.2171, 0.8289, 0.6159], ["P", "2a", 0.3908, 0.2603, 0.9919], ["O", "2a", 0.0571, 0.3574, 0.3233], ["O", "2a", 0.1412, 0.7244, 0.4315], ["O", "2a", 0.1752, 0.1171, 0.9491], ["O", "2a", 0.2583, 0.4341, 0.9925], ["O", "2a", 0.379, 0.9896, 0.594], ["O", "2a", 0.4038, 0.7665, 0.1347], ["O", "2a", 0.4308, 0.7146, 0.7841]], "relaxed_in": "r²SCAN", "before_relaxation": {"source": "a guess, made by putting other elements into another crystal's structure, and relaxing or resizing it with learned potentials", "space_group": "P2_1", "cell": {"a": 4.801, "b": 7.978, "c": 7.122, "beta": 106.71}, "sites": [["Na", "2a", 0.2089, 0, 0.2501], ["Rh", "2a", 0.2236, 0.5656, 0.2285], ["P", "2a", 0.2178, 0.831, 0.6153], ["P", "2a", 0.3914, 0.2612, 0.9939], ["O", "2a", 0.0575, 0.3597, 0.3243], ["O", "2a", 0.1454, 0.7281, 0.4304], ["O", "2a", 0.1752, 0.1184, 0.951], ["O", "2a", 0.2578, 0.4346, 0.9937], ["O", "2a", 0.38, 0.9923, 0.5956], ["O", "2a", 0.4019, 0.7674, 0.1327], ["O", "2a", 0.4305, 0.7155, 0.7824]]}}, "notes_on_the_results": {"notes": ["Through its 7 O, Na shares edges with 2 Rh and 2 P, and corners with 2 Rh and 4 P. Through its 6 O, Rh shares edges with 2 Na, and corners with 2 Na and 6 P. Through its 4 O, each P shares an edge with 1 Na, and corners with 2 Na, 3 Rh and 1 P (P–O–P 130°).", "The relaxed crystal is itself among the listed phases, one built by analogy with a form of NaMnP₂O₇.", "No moments survive from a start with parallel spins.", "The band gap is indirect, from the zone-boundary point k = (0.5, 0, −0.5) to a point near k = (0.24, 0, 0.22). The least direct gap lies at a point near k = (0.3, 0, 0.29). Here k is in the reciprocal axes of the conventional cell."]}, "run_times": {"relaxation_and_ground_state": ["The learned potential PET-MAD, first guess at the structure, which DFT may not use (22 atoms): 13 s on 4 vCPUs (AMD EPYC).", "r²SCAN single point (22 atoms, 45 k-points, spin-polarised): 44 s on 4 vCPUs (Intel Xeon).", "r²SCAN single point (22 atoms, 144 k-points): 8 s on 16 vCPUs (AMD EPYC).", "r²SCAN relaxation (22 atoms, 45 k-points, 6 steps): 8 s on 16 vCPUs (AMD EPYC).", "r²SCAN single point with band energies, 2 runs (22 atoms, 45 k-points): 6 s (bands at 35 k-points) and 15 s (bands at 104 k-points) on 16 vCPUs (AMD EPYC).", "r²SCAN single point with band energies (22 atoms, 45 k-points, bands at 10 k-points): 37 s on 4 vCPUs (Intel Xeon).", "Together these used 16 vCPU-minutes."]}}